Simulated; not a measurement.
{"formula": "TaFe2Ru", "space_group": "P4mm", "property": "magnetocrystalline anisotropy and orbital moments", "method": {"name": "r²SCAN with spin–orbit coupling, in the projected form, by second variation, summed by tetrahedra", "program": "dft", "known_error": "On 20 ferromagnetic metals in our tests, given their measured structures and orders, it had the measured easy direction for 16 and the anisotropy constant within a factor of two for 10, but another order can reverse its sign. r²SCAN has no unique form for spins that can tilt. On 60 random magnets with small cells, in the DFT code but with smearing, older PAW data and coarser k-meshes, the spin–orbit part in its multicollinear form, which we trust less, differed from the projected form's by a median of 21%, and had the other sign for 6. In the projected form, second variation came within 10% of self-consistent runs for 56 of the 58 of those that had both."}, "notes": ["With so heavy an element, second variation can be a third off a self-consistent result.", "The anisotropy is for 0 K, and includes the dipolar energy. We haven't tested the orbital moments against measurements.", "An element's sites are numbered as they come in the structure.", "The remaining notes are on the crystal's structure and ground state.", "r²SCAN puts the magnetic metals Cr, Fe and Co too low in energy beside many of their compounds, so one that has been made can seem unstable, most of all where that element is among its competing phases.", "r²SCAN can give a metal moments that are too large, or that the real one lacks, and can choose the wrong order."], "values": {"anisotropy_constant_MJ_per_m3": -1.91, "anisotropy_energy_meV_per_magnetic_atom": -0.33, "easy_plane_at_right_angles_to": "c", "direction_is_clear_of_the_k_point_error": true, "field_that_turns_it_out_of_the_plane_T": 4.6, "spin_magnetisation_T": 1.05, "orbital_moments_μB": {"spins along c": {"Ta": -0.021, "Fe1": 0.059, "Fe2": 0.057, "Ru": 0.009}, "spins along a": {"Ta": -0.027, "Fe1": 0.074, "Fe2": 0.056, "Ru": 0.018}}}, "structure": {"cell": {"a": 3.064, "c": 5.886}, "sites": [["Ta", "1a", 0, 0, 0], ["Fe", "1a", 0, 0, 0.4804], ["Fe", "1b", 0.5, 0.5, 0.257], ["Ru", "1b", 0.5, 0.5, 0.7399]], "relaxed_in": "r²SCAN", "starting_structure": "a calculated one from the Alexandria database"}, "ground_state": {"method": "r²SCAN", "program": "dft", "energy_above_hull_meV_per_atom": 52, "magnetic_order": "ferromagnetic"}, "notes_on_the_results": {"notes": ["Spin–orbit coupling is added to the collinear state by second variation. In r²SCAN the spin moments within atomic spheres are Ta −0.29, Fe1 3.17, Fe2 2.09, Ru 0.41 μB. The magnetic atoms are taken to be those of Fe1 and Fe2.", "The spins lie in the plane at right angles to c. Along c they cost 0.330 meV per magnetic atom more, so K = −1.91 MJ/m³, to within about 0.12 from the k-points and how they are summed.", "In meV per magnetic atom, the energy along a less that along c is made of −0.235 from spin–orbit coupling in second variation with smearing, −0.038 from removing the smearing and −0.057 from the dipolar fields between the atoms (without a sample's shape). Half the change in each element's spin–orbit energy is Ta −0.004, Fe −0.111, Ru −0.113. That splits what two elements cause together equally between them, and would add up to the first part if second order were exact.", "Orbital moments are means over a site's atoms, projected on orthogonalised (Löwdin) atomic orbitals, in second variation, and positive where parallel to the atom's spin.", "As a magnet it has no easy axis, and so no magnetic hardness.", "The dipolar part is summed over the spin density of the run without spin–orbit coupling. It leaves out each atom's field on itself, taking an atom to be all the points that lie nearest to it.", "In its projected form, r²SCAN sees the spin density only along the direction that is being tested, so a tilt of the spins away from that direction has no exchange field.", "The finest k-mesh has 23,328 points. The directions' energies are summed on it by tetrahedra, which have no smearing but converge more slowly with the k-mesh. The density, the spin and orbital moments and the elements' shares have a Gaussian smearing of 0.1 eV. The PAW data and the cutoff, of 561 eV, are the defaults of the DFT code."]}, "run_times": {"this_property": ["r²SCAN single point (4 atoms, 864 k-points, spin-polarised): 46 s on 4 vCPUs (Intel Xeon).", "NumPy and SciPy, dipolar sum over the spin density: 3 s on 4 vCPUs (Intel Xeon).", "r²SCAN single point with force-theorem magnetic anisotropy, continued from the converged state, 2 runs (4 atoms, 864 k-points, spin-polarised): 5.2 min (6,912-point k-mesh for the non-self-consistent bands) and 13 min (23,328-point k-mesh for the non-self-consistent bands) on 4 vCPUs (Intel Xeon).", "Together these used 74 vCPU-minutes."]}}